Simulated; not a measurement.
{"property": "capture of carriers at a defect's level", "host": "zinc-blende GaAs", "formula": "GaAs", "space_group": "F-43m", "defect": "Ru on a site of Ga", "symbol": "Ru_Ga", "level": "(0/-1)", "series": ["Capture at the levels of Ru_Ga in zinc-blende GaAs", "Capture at the (0/-1) level of Ru_Ga in zinc-blende GaAs, alone and with a neighbouring defect", "Capture at the (0/-1) level of defects on a site of Ga in zinc-blende GaAs", "Capture at the (0/-1) level of Ru on a cation's site, in several hosts"], "method": "Every value is calculated by DFT, and not measured, in our plane-wave PAW DFT code. Each is under its method's name: the screened hybrid HSE06; DD-r²SCAN, which is r²SCAN with a share of 1/ε∞ = 0.086 of unscreened exact exchange; the middle-range hybrid HISS; or plain r²SCAN, whose gap is too narrow. The cell has 216 sites, on r²SCAN's lattice, with one mean-value k-point and smooth cutoffs centred on 360 eV (HSE06 and HISS) and 450 eV (DD-r²SCAN and r²SCAN). The defect's runs and the band edges take large frozen cores for As. Each charge's start came from a search of many sites, shapes and spins in r²SCAN and HSE06. HSE06 relaxed those starts. To find two states that a downhill path joins, one charge's structure is then given the other charge and relaxed. Each method relaxed both states at those spins, and followed each along the line through the minima, with closed shells kept unpolarised. Lower electronic states were searched for at both minima's structures, and not at the other points. The points take a looser SCF tolerance than the default, which moved a test's energy by under 0.2 meV. Where the carrier leaves its orbital on the defect, the difference of the two curves is extended as a straight line. Levels have Kumagai and Oba's correction (Phys. Rev. B 89, 195205), and count from that method's own band edges. The ions beyond the cell are added, as a second vibration that a point charge displaces, to the relaxation energies, Huang–Rhys factors, light, barriers and cross-sections. Cross-sections follow Alkauskas, Yan and Van de Walle (Phys. Rev. B 90, 075202), on each method's anharmonic curves. All take HSE06's electron–phonon coupling with the bands within 26 meV of the edge, uncorrected for the cell's charge, and a point charge's Sommerfeld factor at HSE06's harmonic mean mass. That analysis is by our own code. There is no spin–orbit coupling, dispersion term, vibrational entropy or narrowing of the gap by vibrations.", "lab_check": {"result": "This kind missed most of the marks that were set before it was compared with measurements. Only its levels passed. The figures are HSE06's, mostly for Si, Ge and GaN, and no gate oxide or silicon nitride was checked.", "levels": "Passed in HSE06 and DD-r²SCAN, and missed in the other two. 55 of 57 were found, and missed by 0.13 eV on average (10% of the gap), and by up to 0.67. DD-r²SCAN's missed by 0.13, HISS's by 0.18 and r²SCAN's by 0.28. Differences within a host missed by 0.14 eV, which is 90% of their mean size, though those over 0.2 eV had the right sign in 93% of pairs. The only three in oxides (Ga₂O₃ and ZnO) were all about 0.4 eV too shallow (34 to 71% of their depth). HSE06's gaps of GaN and AlN are 8% too narrow, and the other hybrids' 5 to 16% too wide. Oxides' gaps may be further off.", "relaxation_energies": "Missed. 20 were too large by 0.17 eV on average (53% of the measured mean), as an offset and not a factor, and the other hybrids' were larger still. In GaN about 0.07 eV of that comes from how the measured ones are defined. Changes within a host were good to 28%, and those over 0.1 eV had the right sign in 96% of pairs. Ten phonon energies were 37% too low, largely as they leave out the ions beyond the cell.", "light": "Missed. All 16 energies were too low, by 0.45 eV on average (17%; DD-r²SCAN's missed by 12% and HISS's by 11%) and by up to 1.3 in ZnO, though changes over 0.2 eV within a host all had the right sign. Ten widths in GaN were within 11% on average, but their order was unreliable.", "cross_sections": "Missed badly. 30 of 44 got a value. The 16 that release under three times their relaxation energy were off by a median factor of 10, and by up to 10⁵. The other 14 were off by a median factor of about 6,000, and by up to 10¹⁰ or more, nearly all too low, as were all 7 at attractive centres.", "barriers": "Missed. The cross-sections' own had a value for only 11, which missed by 0.02 eV on average, or as much as their size. Of the 16 classical barriers on the curves, 8 were under 0.1 eV, and the rest were 0.12 to 2.3 eV. So a high barrier or a small cross-section here doesn't show that the real capture is slow."}, "known_error": "A random sample, of 69 levels of 25 defects, was repeated in HSE06 in a cell about twice as large, at one k-point. In gaps over 2 eV the levels moved by 0.3% of the gap on average, the relaxation energies by 1.5% of their mean and the barriers by 5% of theirs. In narrower gaps those were 1.3%, 7% and 27%, the last mostly in a few cases. Cross-sections typically moved under twofold, but at worst by over 10⁵ (in Ge). By the later, fuller set of those repeats, about one in nine distances between the minima, and one in seven Huang–Rhys factors, moved by 10% or more. Searching 26 crossings in all coordinates changed their barriers by about 20% of their mean, and lowered 5 by over 0.1 eV. In a small cell, VASP's HSE06 repeated 172 sums of the two relaxation energies to 0.3% of their mean in the wider gaps, and to 0.5% in the narrower. In one more it ended in another electronic state, and was 55% higher. A barrier that rests on an extended curve is rough. Searching 47 defects again, with three times the random moves, found a state that was over 0.1 eV lower at 5 of their 154 stable charges (3%), all in oxides.", "definitions": "Q is the mass-weighted distance along the straight line from the higher charge's minimum (x = 0) to the lower's (x = 1). A charge's relaxation energy is its energy at the other's structure above its own minimum. Its phonon energy is from the cell's curvature along Q about that minimum, and its Huang–Rhys factor counts the phonons in its relaxation. A barrier on the curves is the least classical energy at which the two states meet, with the carrier at its band's edge. Tunnelling or a crossing off the line can make a real activation energy far lower, and a repulsive centre's field adds to it. Marcus's is (released − λ)²/4λ, for the mean relaxation energy λ, where the two are within twofold. A capture is inverted if it releases more than the final charge's relaxation energy. Light's energies are vertical ones, between the level and that band's edge. They're given where they lie in the gap and both charges keep the carrier on the defect, and don't show that it glows. A width is at half height, for a Gaussian. It takes one vibration along the line for all those in the cell, and so is narrower than they would give wherever soft and stiff ones both take part. A cross-section is for direct capture by many phonons alone, into one final structure, and is the coefficient over √(3kT/m), with the density-of-states mass. It leaves out capture through excited or hydrogen-like states, other vibrations, Auger capture and light, so a real one can be far larger. The carrier is taken to be in its band, though many oxides trap holes by themselves. A host's atom between the sites, with an empty site beside it, has sometimes just swung aside by about 1 Å, with its bonds whole. A small v is a vacancy.", "notes_with_values_in_HSE06_unless_they_name_another_method": ["Some of these results are doubtful; see the notes after them."], "band_gap_eV": {"HSE06": 1.35, "DD-r²SCAN": 1.35, "HISS": 1.72, "r²SCAN": 0.96}, "level_above_valence_band_eV": {"HSE06": 1.06, "DD-r²SCAN": 1.09, "HISS": 1.08, "r²SCAN": 0.94}, "distance_between_the_minima_u½Å": {"HSE06": 2.76, "DD-r²SCAN": 2.55, "HISS": 2.72, "r²SCAN": 2.48}, "longest_move_of_an_atom_Å": {"HSE06": 0.12, "DD-r²SCAN": 0.11, "HISS": 0.13, "r²SCAN": 0.1}, "part_of_each_relaxation_energy_from_ions_beyond_the_cell_eV": 0.01, "states": [{"charge": 0, "net_spin_μB": 1, "structure_in_HSE06": "One Ru lies on a 4-fold site of Ga, with 4 As at 2.37 to 2.41 Å.", "relaxation_energy_eV": {"HSE06": 0.17, "DD-r²SCAN": 0.16, "HISS": 0.2, "r²SCAN": 0.14}, "phonon_energy_meV": {"HSE06": 13, "DD-r²SCAN": 13, "HISS": 14, "r²SCAN": 13}, "Huang_Rhys_factor": {"HSE06": 12.0, "DD-r²SCAN": 11.0, "HISS": 13.0, "r²SCAN": 10.0}}, {"charge": -1, "net_spin_μB": 2, "structure_in_HSE06": "One Ru lies on a 4-fold site of Ga, with 4 As at 2.37 to 2.42 Å.", "relaxation_energy_eV": {"HSE06": 0.16, "DD-r²SCAN": 0.15, "HISS": 0.19, "r²SCAN": 0.14}, "phonon_energy_meV": {"HSE06": 13, "DD-r²SCAN": 13, "HISS": 14, "r²SCAN": 13}, "Huang_Rhys_factor": {"HSE06": 12.0, "DD-r²SCAN": 11.0, "HISS": 13.0, "r²SCAN": 9.7}}], "electron_capture": {"reaction": "Ru_Ga(0) + e⁻ → Ru_Ga(-1)", "centre": "neutral", "energy_released_eV": {"HSE06": 0.29, "DD-r²SCAN": 0.26, "HISS": 0.64, "r²SCAN": 0.01}, "barrier_rests_on_an_extended_curve_in": "HSE06, DD-r²SCAN and HISS", "barrier_on_the_curves_eV": {"HSE06": 0.03, "DD-r²SCAN": 0.02, "HISS": 0.27, "r²SCAN": 0.03}, "Marcus's_barrier_eV": {"HSE06": 0.02, "DD-r²SCAN": 0.02, "HISS": 0.25, "r²SCAN": 0.03}, "emitted_light_eV": {"HSE06": 0.12, "DD-r²SCAN": 0.11, "HISS": 0.45}, "its_width_at_0_K_eV": {"HISS": 0.13}, "absorbed_light_that_frees_the_carrier_eV": {"HSE06": 0.46, "DD-r²SCAN": 0.42, "HISS": 0.83, "r²SCAN": 0.15}, "doubts_on_the_cross_section": "With the coupling at Ru_Ga(0) instead, HSE06 gives 3.1e-17 cm².", "direct_multiphonon_cross_section_at_300_K_cm²": {"HSE06": 3.8e-19, "DD-r²SCAN": 3.9e-19, "HISS": 2e-22, "r²SCAN": 5.1e-20}, "its_range_among_the_hybrids_in_decades": 3.3, "in_HSE06": {"coupling_eV_per_u½Å": 0.0001, "coupling_taken_at": "Ru_Ga(-1)", "Sommerfeld_factor_at_300_K": 1.0, "coefficient_at_300_K_cm³_per_s": 1.8e-11, "cross_section_cm²": {"150 K": 3.3e-19, "450 K": 3.5e-19}, "its_activation_energy_near_300_K_eV": 0.0}}, "hole_capture": {"reaction": "Ru_Ga(-1) + h⁺ → Ru_Ga(0)", "centre": "attractive", "energy_released_eV": {"HSE06": 1.06, "DD-r²SCAN": 1.09, "HISS": 1.08, "r²SCAN": 0.94}, "barrier_rests_on_an_extended_curve_in": "HSE06, DD-r²SCAN, HISS and r²SCAN", "barrier_on_the_curves_eV": {"HSE06": 1.19, "DD-r²SCAN": 1.44, "HISS": 1.03, "r²SCAN": 1.2}, "Marcus's_barrier_eV": {"HSE06": 1.2, "DD-r²SCAN": 1.41, "HISS": 1.03, "r²SCAN": 1.18}, "emitted_light_eV": {"HSE06": 0.89, "DD-r²SCAN": 0.93, "HISS": 0.89, "r²SCAN": 0.8}, "its_width_at_0_K_eV": {"HSE06": 0.12, "DD-r²SCAN": 0.12, "HISS": 0.13, "r²SCAN": 0.11}, "absorbed_light_that_frees_the_carrier_eV": {"HSE06": 1.23, "DD-r²SCAN": 1.24, "HISS": 1.27}, "doubts_on_the_cross_section": "In HSE06 the capture releases over three times its relaxation energy, where one vibration gives far too little, and other routes usually take over. The coupling is that of one of several orbitals of nearly the same energy, so the carrier's own may differ. An attractive centre often captures much faster through its hydrogen-like states.", "direct_multiphonon_cross_section_at_300_K_cm²": {"HSE06": "under 1e-24", "DD-r²SCAN": "under 1e-24", "HISS": "under 1e-24", "r²SCAN": "under 1e-24"}, "in_HSE06": {"coupling_eV_per_u½Å": 0.008, "coupling_taken_at": "Ru_Ga(0)", "Sommerfeld_factor_at_300_K": 4.5}}, "agreement_between_methods": {"the_level_lies": {"in the gap's upper half": "HSE06, DD-r²SCAN, HISS and r²SCAN"}, "the_lower_barrier_on_the_curves_is": {"the electron's": "HSE06, DD-r²SCAN, HISS and r²SCAN"}, "the_electron's_capture_is": {"inverted": "HSE06, DD-r²SCAN and HISS", "not inverted": "r²SCAN"}, "the_hole's_capture_is": {"inverted": "HSE06, DD-r²SCAN, HISS and r²SCAN"}, "range_of_λ_among_the_hybrids_as_percent_of_its_mean": 22}, "atoms_in_HSE06": {"orbital_that_takes_the_carrier": "By Löwdin's projections at x = 0.5 and one k-point, which can make like atoms differ, it has 39% on Ru1 (mostly d), 14% on As1 (mostly p) and 14% on As3 (mostly p), and 6% on the half of the atoms that is furthest from the defect.", "bonds_and_near_distances_that_change_most_Å_from_0_to_-1": ["Ga1–As3 2.488 → 2.427", "As1–Ga2 2.488 → 2.427", "As1–Ru1 2.373 → 2.404", "As3–Ru1 2.373 → 2.404", "As1–Ga3 2.458 → 2.432", "Ga4–As3 2.456 → 2.432"], "columns": "atom | place at x = 0, in Å from the defect's middle | move to x = 1, in Å | moments at x = 0 and 1, in μB | Bader charges likewise", "nearest_atoms": ["Ru1 | 0.00 0.00 0.00 | 0.01 -0.09 0.01 | 0.58 1.21 | 0.08 0.08", "As1 | 1.42 -1.42 -1.26 | 0.09 0.03 -0.08 | 0.02 0.09 | -0.57 -0.66", "As2 | 1.42 1.27 1.42 | -0.03 0.00 -0.03 | 0.02 0.02 | -0.57 -0.55", "As3 | -1.26 -1.42 1.42 | -0.08 0.03 0.08 | 0.02 0.09 | -0.57 -0.66", "As4 | -1.39 1.40 -1.40 | 0.04 -0.01 0.04 | 0.10 0.09 | -0.71 -0.69", "Ga1 | -2.75 -0.03 2.84 | -0.06 -0.03 0.05 | 0.00 0.03 | 0.79 0.80", "Ga2 | 2.85 -0.03 -2.76 | 0.06 -0.03 -0.06 | 0.00 0.03 | 0.79 0.80", "Ga3 | 2.89 -2.88 0.06 | 0.00 0.02 -0.04 | 0.03 0.03 | 0.80 0.80", "Ga4 | 0.07 -2.88 2.89 | -0.04 0.02 0.00 | 0.03 0.03 | 0.80 0.80"]}, "curves_in_HSE06": {"columns": "x | Q in u½Å | the cell's energy in eV above its own minimum, of Ru_Ga(0) | of Ru_Ga(-1). Brackets mark a point that the curve leaves out, as one charge's electrons are changing their state there or before it, and a dash one that wasn't obtained.", "points": ["-4.27 | -11.79 | 2.576 | –", "-3.08 | -8.52 | 1.389 | –", "-1.99 | -5.50 | 0.593 | –", "-0.95 | -2.62 | 0.137 | (0.341)", "0.00 | 0.00 | 0.000 | 0.149", "0.25 | 0.69 | 0.010 | 0.084", "0.50 | 1.38 | 0.039 | 0.038", "0.75 | 2.07 | 0.087 | 0.010", "1.00 | 2.76 | 0.156 | 0.000", "1.96 | 5.42 | (0.394) | 0.146", "2.94 | 8.12 | – | 0.609", "3.92 | 10.82 | – | 1.405", "4.94 | 13.65 | – | 2.601"]}, "host_crystal": {"primitive_cell_Å": ["2.8340 -2.8341 0.0000", "-2.8340 0.0000 -2.8340", "2.8340 2.8341 0.0000"], "supercell_matrix": [[3, 6, 3], [3, 0, 3], [3, 0, -3]], "nearest_image_Å": 17, "means_over_directions_in_r²SCAN": {"optical_permittivity": 11.67, "static_permittivity": 13.6, "mean_longitudinal_optical_phonon_meV": 36}, "masses_of_one_band_and_valley_in_HSE06": {"electron": {"density_of_states": 0.061, "harmonic_mean": 0.061}, "hole": {"density_of_states": 0.58, "harmonic_mean": 0.13}}}, "notes_on_the_results": {"notes_with_values_in_HSE06_unless_they_name_another_method": ["In the search for starts Ru_Ga(-1) had another spin within 0.1 eV, so its spin is undecided.", "In this host bonds that should be equal can come out slightly unequal. "]}, "run_times": ["HSE06 relaxation and search for lower electronic states in our DFT code, 3 runs (216 atoms): 59 to 93 s each on one H100.", "HSE06 in our DFT code: both charges' relaxations, the points of both curves, and the searches for lower electronic states (216 atoms): 536 s on one H100.", "HSE06 relaxation of the perfect supercell, and band edges in the primitive cell, in our DFT code (216 atoms): 17 s on one H200.", "HSE06 electron–phonon couplings with the band edges in our DFT code (216 atoms): 343 s on one H100.", "DD-r²SCAN in our DFT code: both charges' relaxations, the points of both curves, and the searches for lower electronic states (216 atoms): 684 s on one H100.", "DD-r²SCAN relaxation of the perfect supercell, and band edges in the primitive cell, in our DFT code (216 atoms): 23 s on one H100.", "HISS in our DFT code: both charges' relaxations, the points of both curves, and the searches for lower electronic states (216 atoms): 690 s on one H100.", "HISS relaxation of the perfect supercell, and band edges in the primitive cell, in our DFT code (216 atoms): 28 s on one H200.", "r²SCAN in our DFT code: both charges' relaxations, the points of both curves, and the searches for lower electronic states (216 atoms): 2,051 s on 32 vCPUs (AMD EPYC).", "r²SCAN relaxation of the perfect supercell, and band edges in the primitive cell, in our DFT code (216 atoms): 41 s on 32 vCPUs (AMD EPYC)."]}